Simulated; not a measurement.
{"material": "amorphous SiO₂/largely crystalline HfO₂ with an oxide layer of 75% Lu and 25% Gd", "family": "dipole layers between amorphous silica and largely crystalline hafnia", "design": {"dopant": "Lu", "codopant": "Gd", "share": 25}, "added_cations_1e14_per_cm2": {"Gd": 1.81, "Lu": 5.44}, "method": "Learned potentials made this structure. NEP89 quenched the two films, and PET-MAD relaxed them, and then, with every mass set to 25 u, melted the middle of the stack at 5000 K, held it at 3200 K for 4.5 ps, cooled it to 1400 K in 9 ps and then to 100 K, and relaxed it. r²SCAN in VASP at 420 eV (PAW, Γ point, dipole correction) then relaxed it for up to 12 steps, towards 0.12 eV/Å. Atoms tagged 0 stayed where the potentials put them, and those tagged 2 moved as one body. A threshold shift is the vacuum step of a blank, which is the same stack with a layer of HfO₂, less this stack's. The learned potential is poor for open 4f shells, so it melted Y in place of Gd, and only the DFT relaxation tells the two apart. There Gd is trivalent, with its 4f electrons held in the core, so their levels are left out of the gap. Our DFT code has no PAW file of Eu, Gd or Yb with 4f in the core, so VASP calculated these cells. The undoped ones are our DFT code's.", "check_against_measurements": "This method missed its check: for six elements, differences between mean shifts were 0.32 V off, where 0.25 was allowed and predicting no change gives 0.44. That supports a large change's direction, and not its size. The other quantities are unchecked. Measured with Gd alone, in other stacks: about −0.35 V from a cap of unknown dose, though +0.11 V without the gate's silicon overlayer (Caraveo-Frescas et al., Applied Physics Letters, 2012). No measured shift was compared for Lu.", "limits": "There is no silicon channel, gate metal or fixed charge, and the layer was put at the interface by hand. The potentials have no explicit long-range electrostatics. PET-MAD's energies favour large dipoles more than r²SCAN's do, so it probably exaggerates differences between layers. The slab's free faces can set its gap. The melt's height is fixed by an assumed volume for each oxide, which the added thickness mostly repeats.", "note": "This is one small glass. Its step scatters from glass to glass by 0.6 to 1.2 V, depending on the layer, so only the mean of many is a prediction. A state's shares are of its weight inside VASP's PAW spheres, and another division would give other shares.", "zero_of_the_shifts": "The blank only adds HfO₂ to HfO₂, which should shift nothing, yet its vacuum step lies 0.26 ± 0.05 V from that of the stack with no layer, for an unknown cause. So the zero of these shifts is unsure by about that much, and those from the blank were mostly more negative than the measured ones.", "threshold_shift_of_all_cells_V": {"mean": -0.373, "standard_error": 0.072, "cells": 128, "mean_from_the_stack_with_no_layer": -0.108}, "r2SCAN": {"vacuum_step_hafnia_less_silica_eV": -0.887, "slab_gap_eV": 4.149, "highest_filled_state_shares": {"O": 0.93, "Si": 0.0, "Hf": 0.06, "Gd": 0.01, "Lu": 0.0}, "lowest_empty_state_shares": {"O": 0.14, "Si": 0.0, "Hf": 0.84, "Gd": 0.02, "Lu": 0.0}, "threshold_shift_V": -0.613, "largest_force_left_eV_per_angstrom": 1.481, "dopants": {"Gd": {"effective_coordination_number": 5.1, "oxygen_bond_angstrom": 2.289, "share_of_its_oxygens_on_Si": 0.36, "share_of_its_oxygens_on_Hf": 0.73}, "Lu": {"effective_coordination_number": 4.74, "oxygen_bond_angstrom": 2.149, "share_of_its_oxygens_on_Si": 0.56, "share_of_its_oxygens_on_Hf": 0.52}}, "Si_O_Si_bridges": 40, "oxygens_on_one_Si": 16, "O_O_bonds": 0}, "structure_from_the_learned_potentials": {"cell_angstrom": [10.5, 10.5, 29.0], "elements": "O Si O O O O Si O O O Si O O O Si O O Si O Si O Si O O O Si O Si Si O Si Si O O O O Si O O O O O Si O O O O O Si Si Si Si O O O O O O O O Si O O Si Si Si O O Si O Si O O Hf O Hf Hf Hf Hf O Hf O Hf Hf O O Hf O Hf O Hf O Hf O O Hf O O O Hf O Hf O O O O O O O O O O Hf O O O O O O O O O O O Hf Hf Hf O Hf O O Hf O O O O Hf O Hf O Hf O O O Gd Lu Lu O O O O Lu O Lu O Lu O O Lu O O O Gd O", "tags": "01010000100110100100010101110100001000111101111011010101101111101001001111221122122112121211222211111221222112212122211112221221111212111222212111111111111111111111", "positions_angstrom": [[2.121, 7.28, 5.167], [6.649, 9.422, 9.625], [10.264, 1.556, 7.902], [5.422, 1.952, 11.575], [2.691, 8.242, 7.657], [8.355, 8.876, 6.722], [4.831, 10.38, 6.051], [0.05, 10.174, 5.941], [6.747, 0.56, 9.582], [6.27, 8.581, 8.29], [0.687, 0.964, 6.678], [1.683, 7.288, 9.779], [1.409, 2.386, 9.794], [10.127, 7.461, 5.538], [1.094, 7.125, 11.247], [0.096, 8.623, 7.954], [5.405, 4.219, 6.317], [5.701, 4.612, 9.854], [1.073, 3.748, 7.507], [0.381, 2.865, 8.661], [3.674, 9.359, 5.472], [9.641, 4.924, 10.753], [3.021, 3.514, 5.644], [8.077, 8.816, 10.124], [0.8, 4.905, 5.183], [3.81, 4.717, 14.329], [8.97, 4.549, 12.165], [6.725, 1.86, 10.582], [0.868, 6.426, 5.751], [6.671, 3.237, 9.688], [1.425, 3.586, 5.932], [3.498, 0.993, 8.273], [4.831, 1.484, 5.577], [4.603, 10.494, 7.643], [7.921, 1.612, 11.688], [6.742, 6.724, 6.56], [9.913, 8.779, 6.492], [4.023, 2.496, 7.876], [3.348, 0.769, 9.855], [2.861, 2.394, 11.955], [9.451, 0.376, 13.54], [9.011, 6.268, 10.051], [6.857, 8.356, 6.804], [4.278, 4.035, 10.445], [1.917, 7.763, 12.469], [9.878, 3.829, 9.568], [6.36, 5.488, 11.004], [1.055, 6.288, 7.37], [4.292, 3.103, 11.765], [8.725, 7.605, 10.958], [1.317, 7.613, 8.26], [7.423, 8.559, 17.336], [0.813, 2.128, 5.529], [6.214, 8.863, 18.473], [2.126, 0.716, 7.421], [5.571, 7.566, 12.94], [4.437, 9.743, 13.181], [6.137, 9.443, 5.808], [1.318, 0.338, 11.559], [0.623, 5.56, 11.417], [5.67, 9.088, 12.366], [4.199, 4.688, 20.262], [4.641, 4.026, 13.074], [5.452, 5.758, 6.93], [7.928, 0.824, 13.13], [3.242, 7.932, 6.139], [4.287, 6.706, 6.324], [5.555, 9.094, 10.766], [4.372, 2.923, 6.332], [5.309, 5.519, 8.537], [2.188, 1.42, 10.822], [8.142, 7.303, 12.397], [5.514, 3.557, 17.609], [8.637, 5.521, 16.634], [2.513, 3.334, 21.812], [4.263, 4.748, 22.298], [5.856, 3.781, 19.616], [5.988, 0.346, 19.517], [4.263, 9.996, 22.311], [6.017, 5.86, 22.017], [2.435, 8.82, 19.611], [9.512, 3.33, 21.816], [0.763, 4.746, 22.298], [9.592, 7.568, 19.713], [9.537, 5.941, 18.518], [2.513, 0.608, 22.015], [5.313, 5.433, 16.818], [4.262, 8.622, 23.783], [5.86, 7.444, 19.923], [7.759, 3.373, 23.77], [2.572, 10.062, 16.481], [8.886, 8.731, 18.154], [9.514, 2.08, 23.4], [2.512, 8.582, 21.828], [4.259, 3.376, 23.768], [0.764, 9.994, 22.311], [1.893, 8.762, 17.704], [5.988, 5.797, 18.74], [7.06, 4.592, 15.726], [2.618, 5.565, 19.261], [3.494, 5.86, 17.488], [7.765, 4.746, 22.301], [0.762, 6.18, 23.828], [7.744, 10.245, 20.262], [4.264, 0.937, 23.828], [6.01, 3.336, 21.814], [6.01, 8.584, 21.828], [9.747, 5.876, 15.114], [0.838, 10.031, 20.147], [0.764, 0.936, 23.829], [0.766, 3.375, 23.768], [4.061, 9.036, 15.699], [2.513, 7.327, 23.407], [4.895, 2.002, 19.673], [7.768, 6.18, 23.831], [9.513, 0.603, 22.02], [6.015, 0.608, 22.017], [10.423, 2.127, 19.343], [7.752, 4.238, 20.192], [6.981, 9.946, 12.93], [7.785, 7.154, 20.298], [9.514, 5.858, 22.013], [9.511, 8.58, 21.826], [4.263, 6.181, 23.827], [3.643, 2.426, 17.126], [7.762, 9.994, 22.313], [6.013, 2.084, 23.398], [2.93, 0.706, 18.208], [9.588, 3.955, 19.42], [1.168, 7.187, 19.744], [7.269, 9.598, 16.159], [2.514, 2.085, 23.397], [8.85, 3.698, 17.509], [2.512, 5.86, 22.012], [5.119, 1.22, 16.419], [2.063, 1.588, 15.998], [0.188, 1.281, 15.208], [7.763, 0.935, 23.833], [9.515, 7.326, 23.407], [0.763, 8.622, 23.783], [6.015, 7.329, 23.409], [4.303, 9.796, 20.209], [7.758, 8.62, 23.784], [0.86, 4.611, 20.166], [2.053, 1.94, 19.893], [5.717, 10.354, 15.003], [0.518, 9.559, 12.859], [7.296, 1.441, 18.407], [3.889, 3.802, 15.632], [9.425, 1.097, 16.653], [7.209, 1.519, 14.406], [6.857, 5.784, 12.942], [2.616, 3.509, 18.491], [9.246, 0.488, 18.742], [4.811, 5.971, 14.776], [0.247, 4.826, 13.658], [10.474, 2.985, 14.408], [7.199, 7.035, 16.784], [7.332, 2.406, 16.468], [10.273, 8.135, 11.308], [1.255, 9.897, 14.843], [3.814, 7.228, 19.787], [3.606, 7.737, 13.991], [2.415, 5.378, 13.911]]}, "structure_after_r2SCAN": {"cell_angstrom": [10.5, 10.5, 29.0], "elements": "O Si O O O O Si O O O Si O O O Si O O Si O Si O Si O O O Si O Si Si O Si Si O O O O Si O O O O O Si O O O O O Si Si Si Si O O O O O O O O Si O O Si Si Si O O Si O Si O O Hf O Hf Hf Hf Hf O Hf O Hf Hf O O Hf O Hf O Hf O Hf O O Hf O O O Hf O Hf O O O O O O O O O O Hf O O O O O O O O O O O Hf Hf Hf O Hf O O Hf O O O O Hf O Hf O Hf O O O Gd Lu Lu O O O O Lu O Lu O Lu O O Lu O O O Gd O", "tags": "01010000100110100100010101110100001000111101111011010101101111101001001111221122122112121211222211111221222112212122211112221221111212111222212111111111111111111111", "positions_angstrom": [[2.121, 7.28, 5.167], [6.576, 9.424, 9.603], [10.264, 1.556, 7.902], [5.242, 1.79, 11.345], [2.691, 8.242, 7.657], [8.355, 8.876, 6.722], [4.831, 10.38, 6.051], [0.05, 10.174, 5.941], [6.76, 0.543, 9.484], [6.27, 8.581, 8.29], [0.687, 0.964, 6.678], [1.686, 7.291, 9.777], [1.301, 2.268, 9.816], [10.127, 7.461, 5.538], [0.94, 7.06, 11.168], [0.096, 8.623, 7.954], [5.405, 4.219, 6.317], [5.607, 4.592, 9.866], [1.073, 3.748, 7.507], [0.381, 2.865, 8.661], [3.674, 9.359, 5.472], [9.512, 4.835, 10.697], [3.021, 3.514, 5.644], [7.927, 8.741, 10.184], [0.8, 4.905, 5.183], [3.614, 4.537, 14.161], [8.911, 4.467, 12.131], [6.643, 1.845, 10.474], [0.868, 6.426, 5.751], [6.576, 3.233, 9.61], [1.425, 3.586, 5.932], [3.498, 0.993, 8.273], [4.831, 1.484, 5.577], [4.603, 10.494, 7.643], [7.762, 1.648, 11.655], [6.742, 6.724, 6.56], [9.913, 8.779, 6.492], [4.023, 2.496, 7.876], [3.239, 0.666, 9.828], [2.704, 2.262, 11.898], [9.26, 0.355, 13.431], [8.799, 6.151, 10.022], [6.857, 8.356, 6.804], [4.16, 3.974, 10.391], [1.669, 7.695, 12.446], [9.816, 3.786, 9.497], [6.208, 5.323, 11.161], [1.055, 6.288, 7.37], [4.142, 2.943, 11.647], [8.568, 7.484, 10.944], [1.317, 7.613, 8.26], [7.07, 8.34, 17.065], [0.813, 2.128, 5.529], [5.837, 8.67, 18.161], [2.126, 0.716, 7.421], [5.5, 7.55, 12.868], [4.237, 9.68, 13.033], [6.137, 9.443, 5.808], [1.142, 0.176, 11.523], [0.508, 5.5, 11.299], [5.5, 9.058, 12.237], [3.792, 4.49, 19.959], [4.452, 3.719, 13.042], [5.452, 5.758, 6.93], [7.733, 0.803, 13.044], [3.242, 7.932, 6.139], [4.287, 6.706, 6.324], [5.391, 9.105, 10.644], [4.372, 2.923, 6.332], [5.309, 5.519, 8.537], [2.047, 1.251, 10.806], [8.107, 7.239, 12.439], [5.299, 3.416, 17.352], [8.376, 5.34, 16.374], [2.106, 3.099, 21.487], [3.856, 4.514, 21.973], [5.48, 3.647, 19.348], [5.584, 0.177, 19.137], [3.856, 9.761, 21.986], [5.61, 5.626, 21.692], [2.034, 8.614, 19.341], [9.104, 3.096, 21.491], [0.356, 4.511, 21.973], [9.239, 7.405, 19.432], [9.191, 5.742, 18.265], [2.105, 0.374, 21.69], [5.06, 5.274, 16.588], [3.854, 8.387, 23.458], [5.49, 7.291, 19.66], [7.352, 3.138, 23.445], [2.246, 9.954, 16.33], [8.527, 8.539, 17.871], [9.106, 1.845, 23.074], [2.105, 8.347, 21.503], [3.852, 3.142, 23.443], [0.357, 9.759, 21.986], [1.347, 8.726, 17.488], [5.628, 5.623, 18.524], [6.836, 4.499, 15.382], [2.264, 5.42, 18.934], [3.234, 5.735, 17.208], [7.358, 4.511, 21.976], [0.355, 5.945, 23.503], [7.312, 10.034, 19.946], [3.856, 0.702, 23.503], [5.603, 3.101, 21.489], [5.603, 8.349, 21.503], [9.737, 5.835, 15.082], [0.346, 9.733, 19.855], [0.356, 0.701, 23.504], [0.358, 3.14, 23.443], [3.752, 8.992, 15.574], [2.106, 7.092, 23.082], [4.512, 1.852, 19.266], [7.361, 5.945, 23.506], [9.106, 0.368, 21.695], [5.608, 0.374, 21.692], [9.937, 1.889, 19.064], [7.368, 4.064, 19.911], [6.792, 9.939, 12.791], [7.42, 7.008, 19.963], [9.107, 5.624, 21.688], [9.104, 8.345, 21.501], [3.856, 5.946, 23.502], [3.37, 2.295, 16.965], [7.354, 9.759, 21.988], [5.606, 1.849, 23.073], [2.591, 0.583, 18.017], [9.188, 3.776, 19.152], [0.819, 6.96, 19.422], [6.91, 9.357, 15.868], [2.107, 1.85, 23.072], [8.442, 3.508, 17.302], [2.104, 5.626, 21.687], [4.878, 1.066, 16.333], [1.822, 1.479, 15.829], [-0.082, 1.186, 15.084], [7.356, 0.7, 23.508], [9.107, 7.092, 23.082], [0.356, 8.387, 23.458], [5.608, 7.094, 23.084], [3.944, 9.582, 19.898], [7.351, 8.386, 23.459], [0.513, 4.35, 19.864], [1.566, 1.878, 19.6], [5.407, 10.278, 14.831], [0.234, 9.425, 12.79], [6.972, 1.248, 18.171], [3.624, 3.67, 15.502], [9.059, 0.963, 16.434], [6.943, 1.439, 14.308], [6.805, 5.802, 13.044], [2.254, 3.415, 18.168], [8.868, 0.236, 18.437], [4.606, 5.812, 14.565], [0.022, 4.721, 13.538], [10.312, 2.926, 14.363], [6.883, 6.802, 16.548], [6.915, 2.316, 16.294], [10.13, 8.062, 11.136], [1.012, 9.839, 14.678], [3.434, 7.058, 19.472], [3.433, 7.633, 13.866], [2.23, 5.17, 13.658]]}, "run_times": ["melt and quench of 2 cells with the learned potential PET-MAD, 64 runs (164 atoms): 4,223 to 5,994 s each on 4 vCPUs (AMD EPYC).", "r²SCAN relaxation in VASP, 128 runs (164 atoms): 2,207 to 19,687 s each on 16 vCPUs (AMD EPYC, Intel Xeon).", "HSE06 single point in VASP, 4 runs (164 atoms): 1,446 to 2,193 s each on 16 vCPUs (AMD EPYC)."]}